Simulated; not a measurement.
{"formula": "Pd6Cu5Ge", "space_group": "Immm", "property": "optical response and colour of a metal", "method": {"name": "r²SCAN", "program": "dft", "known_error": "In our tests on 21 metals, its reflectance near 633 nm missed the measured one by 4 percentage points in the median, but by 19 to 28 in copper, TiN and AuAl₂, and in an earlier test by 38 in VN."}, "notes": ["The spectrum is that of independent particles, without local fields or spin–orbit coupling. The free electrons' damping isn't calculated, but taken as 0.1 eV. The transitions between bands are smeared by 0.1 eV, and their lifetimes, which would smooth peaks and dips, are left out.", "A reflectance is a flat surface's at normal incidence, and the colour is that of its mirror reflection in daylight. They and ε are means over polarisations. The film is free-standing and has that mean ε, and the sunlight is AM1.5G. The sphere is far smaller than the wavelength, and a value for a range is a mean over photon energy.", "r²SCAN puts the filled d bands of Cu too high, so any transitions from them begin too low, in a true metal by some tenths of an eV.", "The lowest plasmon is taken as the first energy at which ε₁ rises through zero with an ε₂ under 2, or under 5 if that zero is sharp."], "structure": {"cell": {"a": 4.231, "b": 6, "c": 12.656}, "sites": [["Pd", "4g", 0, 0.2578, 0], ["Pd", "8l", 0, 0.2447, 0.3373], ["Cu", "2b", 0, 0.5, 0.5], ["Cu", "4i", 0, 0, 0.1669], ["Cu", "4j", 0.5, 0, 0.3241], ["Ge", "2c", 0.5, 0.5, 0]], "relaxed_in": "r²SCAN", "starting_structure": "a calculated one from the Alexandria database"}, "values": {"unscreened_plasma_energy_of_free_electrons_eV": 4.96, "least_unscreened_plasma_energy_over_polarisations_eV": 4.84, "polarisation_of_plasmon_and_onset": "none, as they are those of the mean ε", "lowest_plasmon_eV": null, "interband_onset_eV": null, "reflectance_percent": {"450 nm": 52, "550 nm": 59, "633 nm": 64, "650 nm": 65}, "permittivity_at_633_nm": {"ε1": -9.6, "ε2": 17}, "interband_ε2": {"0.5 eV": 47, "0.75 eV": 41, "1 eV": 37, "1.25 eV": 33, "1.5 eV": 29, "2 eV": 16, "3 eV": 9.9, "5 eV": 5.6}, "plasmonic_quality_−ε1/ε2_at_633_nm": 0.55, "colour_CIELAB": {"L*": 82, "a*": 1, "b*": 8, "C*": 8}, "sunlight_absorbed_by_an_opaque_piece_percent": 36, "daylight_through_a_10_nm_film_percent": 29, "width_of_hyperbolic_range_eV": 0.0, "absorption_of_a_small_sphere_in_water_um2_per_um3": {"400 to 700 nm": 21, "700 to 1350 nm": 4.4}, "mean_interband_ε2_from_800_to_2500_nm": 37}, "ground_state": {"method": "r²SCAN", "program": "dft", "energy_above_hull_meV_per_atom": 0, "magnetic_order": "none"}, "notes_on_the_results": {"notes": ["The free electrons' plasma energy is 4.96 eV (4.8 along a, 5.0 along b and 5.0 along c). The mean ε₁ first rises through zero at 4.71 eV, but with an ε₂ of 5.4 that is too damped to count as a plasmon. The mean ε has no plasmon up to 24 eV.", "The mean ε₂ of the transitions between bands is already over 1 at 0.3 eV, the lowest energy that is looked at, so no onset is given.", "The absorption of a small sphere of it in water has no strong, clear peak between 0.5 and 5 eV, but rises to 64 μm² per μm³ by 5 eV. The sphere's plasmon needs ε₁ near −3.5 and a small ε₂.", "From 5.81 eV to 6.29 eV, ε₁ is negative for one polarisation and positive for another, and that is the widest of several such stretches. But to count as hyperbolic it has to be larger in size than ε₂ in both, and no such range is 0.05 eV wide. Within that stretch it comes nearest at 6.08 eV, where ε is 0.18 + 4.9i along a, −0.19 + 4.9i along b and −0.23 + 5.0i along c."]}, "run_times": {"this_property": ["r²SCAN single point with independent-particle optics (12 atoms, 432 k-points, 191 bands, k·p interpolation between the k-points): 4.8 min on 4 vCPUs (Intel Xeon)."]}}